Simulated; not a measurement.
{"formula": "Tm2ZnS4", "space_group": "Pnma", "property": "the f ion's valence, multiplet and levels, and the gap that they leave", "method": {"name": "the Hubbard-I limit, starting from the crystal as relaxed in r²SCAN", "program": "Elk 10.2.4; Quantum ESPRESSO 7.5 for the free ion's tabulated level and orbital", "run_in": "PBEsol", "as_run": ["Hubbard-I limit, from all-electron PBEsol without spin in Elk, with Tm's 4f electrons held in its core. The model omits their mixing with the bands, and their crystal field. The count is changed on every Tm at once, so a dilute one's levels may differ."], "by_quantity": ["effective moment of the f ion: the free ion's multiplets, at 300 K", "position of the lowest empty 4f level, valence of the f ion: Hubbard-I limit"], "in_general": "All-electron PBEsol holds the f electrons in the core. Half an electron more or fewer gives the energy to gain or lose one. The free ion's multiplets are added, scaled to the lanthanides' measured spectra and ionisation energies (NIST). Mixing, crystal field and relaxation are left out. The loss energy is within 0.4 eV of EuO's and Ce₂O₃'s measured gaps, the gain energy 1 eV under Eu₂O₃'s (arXiv:1203.6771, cond-mat/0503667). Elk gives the crystal's levels, Quantum ESPRESSO the free ion's level and orbital, and TRIQS its multiplets. Our own scripts integrate the orbital's repulsion, add these up and choose the valence.", "caveats": ["PBEsol puts the filled bands too high.", "The f level, and any gap that it sets, moves by about 0.3 eV with the size of the sphere in which the f electrons are held.", "Our PAW files hold the 4f electrons of Tm in the core, as those of a trivalent ion, so its 4f moments and levels are left out unless a method treats that shell by name."]}, "notes": ["Hubbard-I limit, from all-electron PBEsol without spin in Elk, with Tm's 4f electrons held in its core. The model omits their mixing with the bands, and their crystal field. The count is changed on every Tm at once, so a dilute one's levels may differ."], "structure": {"cell": {"a": 13.311, "b": 7.748, "c": 6.253}, "sites": [["Tm", "4a", 0, 0, 0], ["Tm", "4c", 0.2345, 0.25, 0.4962], ["Zn", "4c", 0.4084, 0.25, 0.912], ["S", "4c", 0.0707, 0.25, 0.7442], ["S", "4c", 0.4099, 0.25, 0.2761], ["S", "8d", 0.1681, 0.5121, 0.2436]], "relaxed_in": "r²SCAN", "starting_structure": "a measured one from the Crystallography Open Database"}, "values": {"f_ion's_valence_in_the_Hubbard-I_limit": 3, "energy_to_lift_an_f_electron_into_the_empty_bands_in_the_Hubbard-I_limit_in_eV": 6.1, "energy_to_bring_an_electron_from_the_filled_bands_into_the_f_shell_in_the_Hubbard-I_limit_in_eV": 3.4, "gap_in_the_Hubbard-I_limit_where_it_is_zero_or_a_4f_level_sets_it_in_eV": null, "PBEsol_gap_of_the_bands_other_than_f_at_the_valence_in_the_Hubbard-I_limit_in_eV": 2.2, "free_f_ion's_effective_moment_at_300_K_in_μB": 7.6}, "notes_on_the_results": {"notes": ["Tm is trivalent here, with twelve 4f electrons. For each Tm, it would cost 6.1 eV to lift one into the empty bands and 3.4 eV to bring one in from the filled bands.", "The cost of lifting one is a mean over unlike sites: 5.9 eV for Tm1 and 6.2 eV for Tm2.", "With trivalent Tm, the other bands have a gap of 2.2 eV, which PBEsol usually makes 1 to 2 eV too small. PBEsol puts the filled bands too high. With Eu³⁺ filling the cells of 15 hosts, the cost of gaining an electron came out 0.2 to 2 eV under the peak of its charge-transfer absorption in them (Dorenbos, J. Mater. Chem. C 11, 8129, 2023), and least so beside Ti, V or S. The 4f levels lie outside that gap, though they may lie just inside the true one.", "Before rounding, the two costs add up to 9.4 eV. Of that, 2.2 eV is the bands' gap, and −0.9 eV comes from Hund's rules and spin–orbit coupling. The other 8.2 eV is mostly the screened repulsion U between evenly spread 4f electrons, and partly the Fermi level's shift as the other bands fill or empty.", "The free ion's ground multiplet is ³H6, with g = 1.17 and a saturated moment of 7.0 μB, and the next lies 639 meV higher. Its effective moment at 300 K is 7.6 μB.", "Leaving the ion in an excited multiplet gives further strong peaks, which cost up to 5.5 eV more in photoemission."]}, "run_times": {"this_calculation": ["Elk, PBEsol all-electron ground state with f electrons in the core, 3 runs (28 atoms): 13 to 26 min each on 16 vCPUs, summing to 61 min."]}}